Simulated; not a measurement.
{"formula": "ScIrSn2", "space_group": "Cmcm", "property": "Bader charges", "method": {"name": "r²SCAN, with Bader's analysis of the density", "program": "our DFT code", "known_error": "In our tests on over 100 crystals, our DFT code's and VASP's mean charges of an element differed by 0.01 e in the median, and by about 0.3 e at most, in perchlorates, where our DFT code's match a calculation with all the electrons."}, "notes": ["A Bader charge is not an oxidation state: in a salt it's usually smaller, and in an alloy it also counts how the atoms share the space.", "Our own script averages the atoms' charges, and gives any maximum of the density on a bond between two like atoms of a non-metal or metalloid to those atoms.", "Electrons between the atoms, as in an electride, count as an atom's unless the density has a maximum there.", "The values leave out spin–orbit coupling.", "The remaining notes are on the crystal's structure and ground state.", "r²SCAN puts grey tin, the reference for Sn, about 0.1 eV per atom too far below white tin, the metal (against the real difference in Mehl et al., arXiv:2010.07168). So a metal's formation energy can be about 0.1 eV too high for each Sn atom, as our fit to measured intermetallics also finds, with a wide scatter. That changes its energy above the hull only where elemental Sn is a competing phase."], "structure": {"cell": {"a": 4.183, "b": 10.216, "c": 7.643}, "sites": [["Sc", "4c", 0, 0.0712, 0.25], ["Ir", "4c", 0, 0.785, 0.25], ["Sn", "8f", 0, 0.3632, 0.0445]], "relaxed_in": "r²SCAN", "starting_structure": "a guess, made by putting other elements into a known structure and scaling its cell"}, "values": {"mean_charges_e": {"Sc": 1.57, "Ir": -1.71, "Sn": 0.07}, "mean_basin_volumes_Å3": {"Sc": 12.3, "Ir": 25.0, "Sn": 22.2}}, "ground_state": {"method": "r²SCAN", "program": "our DFT code", "energy_above_hull_meV_per_atom": 84, "magnetic_order": "none"}, "run_times": {"this_property": ["Our DFT code, r²SCAN single point with Bader charges (8 atoms, 540 k-points): 39 s on 4 vCPUs (AMD EPYC)."]}}